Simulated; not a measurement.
{"property": "core-level binding energies and their shifts (XPS)", "surface": "Mo(110), with half a layer of O in threefold hollows (2×1)", "species": "Si2Cl6 (hexachlorodisilane), after a reaction on the surface. It is split into Cl4Si2 (bonded to the surface's O) and 2 × Cl (bonded to the surface's Mo). Within the adsorbate 2 Si–Cl bonds opened.", "structure_from": "r²SCAN+rVV10 in our DFT code relaxed it, after a search with a learned potential. That search was for the whole adsorbate and met this product on the way, so other products may lie lower, and the barrier to it wasn't calculated. In that functional it lies at -3.41 eV from the clean slab and the free adsorbate.", "series": ["Core levels of the products of the adsorption of Si2Cl6 on metals with adsorbed O, changing the metal, with its usual cover of O", "Core levels of the products of the adsorption of Si2Cl6 on the metals, nitrides and oxides that meet in selective deposition, changing the surface"], "slab": "The slab was cut from the bulk crystal, with 4 atomic layers. The lowest 2 are held at the bulk's places. Here its cell has 64 Mo, 8 O, 2 Si and 6 Cl in all, on 1.12 nm², which makes 0.89 of the added species per nm². The pattern of O is borrowed from W(110).", "definition": "A binding energy is the energy that takes one electron out of that atom's core shell, with the other electrons relaxed and the nuclei held, as in the main line of an X-ray photoelectron spectrum (XPS). It counts from the Fermi level. For a shift from a gas, the clean face's work function is added. A shift is this line less the other, so that a positive one is a higher binding energy. Its initial-state part is the change in the depth of the shell's Kohn–Sham level without a hole, and its final-state part is the rest, which is negative where the hole is better screened. Satellites, multiplets and vibrations are left out.", "method": "Plane-wave PAW DFT in VASP 6.6.1, in r²SCAN, RPBE and PBEsol, all on that one structure, with a cutoff of 450 eV, real-space projectors, Gaussian smearing of 0.15 eV, a Γ-centred 3×3 mesh, and the Coulomb kernel cut off across the vacuum. The PAW files are Mo_sv, O, Si_GW and Cl_GW. Each energy is the difference of two self-consistent total energies, with and without the hole (ΔSCF). The hole is spherical and has no spin, and the rest of the core is frozen. The runs have no spin. The electron goes to the Fermi level. Our own classical correction, for a charge and its mirror image with the calculated dipole, takes out the repulsion of the hole's periodic images. Charges are Bader's, from critic2, and count the hole's own. They're only a rough guide to a shift, since a hole makes its atom's basin swell, and the border between two atoms of one element moves easily. So a species' gain of Bader electrons overstates what the hole draws from the slab, most of all where its atom is bonded to the surface. A bond here is a distance within about 0.4 Å of the sum of two covalent radii.", "scale": "The calculation gives only differences, so each functional is made to match one measured line of each element, which no shift depends on: Si 2p3/2 at 107.1 eV in SiH4 gas (our estimate from the 107.3 eV that Ozaki et al., 2016 give for Si 2p, which we take for the doublet's centre); Cl 2p3/2 at 207.39 eV in HCl gas (as given by Beach, 1985); Mo 3d5/2 at 227.9 eV from the Fermi level in molybdenum (as given by the X-Ray Data Booklet); O 1s at 539.9 eV in H2O gas (as given by Ozaki et al., 2016).", "known_errors": "Our lab check was on faces of metals, clean and with atoms or small molecules. r²SCAN missed 19 measured shifts of the substrate's own top atoms by 0.07 eV on average, or 20% of their mean size (RPBE by 0.06 eV and PBEsol by 0.06 eV), and by 0.1 at most, and had the right sign in 15 of the 15 of 0.2 eV or more. It missed 34 binding energies by 0.20 eV on average, or 0.05% (RPBE by 0.26 eV and PBEsol by 0.27 eV), and by 0.7 at most. In a change of those from one species or surface to another it missed by 0.29 eV, or 23% of the changes' mean size. That met our own marks. It had no case like this one, with such a species on this sort of substrate, so these values' errors may be larger. On the molecules by which we chose the PAW files, r²SCAN's shifts differed on average from those of all-electron PySCF, whose whole core relaxes, by 0.18 eV for Si (7%; 6 molecules; 0.11 eV in the final-state part alone), 0.09 eV for Cl (3%; 7 molecules; 0.03 eV in the final-state part alone), 0.17 eV for Mo (3%; 4 molecules; 0.04 eV in the final-state part alone) and 0.03 eV for O (2%; 8 molecules; 0.05 eV in the final-state part alone). In tests on Al, Cu or Ru, a line moved by 0.02 eV on average and 0.07 at most with the holes twice as far apart, at the same coverage (6 holes, in PBEsol); by 0.01 eV on average and 0.02 at most with a finer k-mesh (6 holes, in PBEsol); by 0.04 eV on average and 0.14 at most with a cutoff of 600 eV and exact projectors (6 holes, in r²SCAN). At the top of a tall species the holes' distance moved one by 0.11 eV. No thicker slab of a metal was tested. No shift of a surface species from a free molecule was checked against measurements, and such a one also has the error of the face's vacuum level. The lines are for this coverage, and include the field of the species in the other cells. In three PBEsol tests outside metals, a quarter of the coverage moved a line by 0.14 to 0.37 eV, or 14 to 27% of the species' change to the vacuum level. A line also depends on its structure: bonds 0.02 Å shorter moved one molecule's Hf 4f by 0.22 eV.", "substrate": {"about": "Its own lines are of a hole in a supercell of 64 atoms of the bulk crystal, at the slab's calculated lattice. The scales' crystals have lattices of their own, so even a pure metal's line can differ a little from the one that sets its scale.", "binding_energy_eV": {"Mo 3d5/2": {"r²SCAN": 227.9, "RPBE": 227.9, "PBEsol": 227.9}}, "clean_face's_work_function_eV": {"r²SCAN": 5.09, "RPBE": 4.9, "PBEsol": 5.16}, "work_function_with_the_species_in_r²SCAN_eV": 4.73}, "lines": [{"line": "Si 2p3/2", "atom": "Si1", "which_is": "Si in Cl4Si2, bonded to 2 Cl and Si, and to O of the surface", "atoms_like_it_with_itself": 2, "bond_lengths_ang": {"Cl": [2.03, 2.04], "Si": [2.34], "surface O": [1.65]}, "height_over_the_clean_face's_outermost_heavy_atom_ang": 1.9, "binding_energy_eV": {"r²SCAN": 102.58, "RPBE": 102.44, "PBEsol": 102.42}, "shifts": [{"from": "free Si2Cl6's Si bonded to 3 Cl and Si", "eV": {"r²SCAN": -1.51, "RPBE": -1.61, "PBEsol": -1.47}, "initial-state_part_in_r²SCAN_eV": 0.27, "final-state_part_in_r²SCAN_eV": -1.78}], "in_r²SCAN": {"bader_charge_without_and_with_the_hole_e": [2.28, 1.55], "species'_gain_of_bader_electrons_with_the_hole": 0.69, "correction_for_the_hole's_images_already_included_eV": -0.04}}, {"line": "Cl 2p3/2", "atom": "Cl2", "which_is": "Cl, bonded to 3 Mo of the surface", "atoms_like_it_with_itself": 2, "bond_lengths_ang": {"surface Mo": [2.48, 2.61, 2.63]}, "height_over_the_clean_face's_outermost_heavy_atom_ang": 0.8, "binding_energy_eV": {"r²SCAN": 198.84, "RPBE": 198.9, "PBEsol": 198.96}, "shifts": [{"from": "free Si2Cl6's Cl bonded to Si", "eV": {"r²SCAN": -2.52, "RPBE": -2.53, "PBEsol": -2.31}, "initial-state_part_in_r²SCAN_eV": 0.4, "final-state_part_in_r²SCAN_eV": -2.92}], "in_r²SCAN": {"bader_charge_without_and_with_the_hole_e": [-0.55, -0.04], "species'_gain_of_bader_electrons_with_the_hole": 0.52, "range_of_the_like_atoms'_initial-state_shifts_from_this_one_eV": [0.0, 0.28], "correction_for_the_hole's_images_already_included_eV": -0.01}}, {"line": "Cl 2p3/2", "atom": "Cl3", "which_is": "Cl in Cl4Si2, bonded to Si", "atoms_like_it_with_itself": 4, "bond_lengths_ang": {"Si": [2.04]}, "height_over_the_clean_face's_outermost_heavy_atom_ang": 2.3, "binding_energy_eV": {"r²SCAN": 200.04, "RPBE": 200.02, "PBEsol": 199.98}, "shifts": [{"from": "free Si2Cl6's Cl bonded to Si", "eV": {"r²SCAN": -1.33, "RPBE": -1.41, "PBEsol": -1.29}, "initial-state_part_in_r²SCAN_eV": 0.43, "final-state_part_in_r²SCAN_eV": -1.76}], "in_r²SCAN": {"bader_charge_without_and_with_the_hole_e": [-0.74, -0.04], "species'_gain_of_bader_electrons_with_the_hole": 0.44, "range_of_the_like_atoms'_initial-state_shifts_from_this_one_eV": [-0.01, 0.06], "correction_for_the_hole's_images_already_included_eV": -0.09}}, {"line": "Mo 3d5/2", "atom": "Mo4", "which_is": "surface Mo bonded to O and 10 Mo, and to Cl of the species", "atoms_like_it_with_itself": 4, "bond_lengths_ang": {"O": [2.03], "Mo": "2.60 to 3.23", "species Cl": [2.66]}, "height_over_the_clean_face's_outermost_heavy_atom_ang": -1.1, "binding_energy_eV": {"r²SCAN": 228.11, "RPBE": 228.07, "PBEsol": 228.07}, "shifts": [{"from": "the substrate's own line", "eV": {"r²SCAN": 0.22, "RPBE": 0.17, "PBEsol": 0.18}, "initial-state_part_in_r²SCAN_eV": 0.36, "final-state_part_in_r²SCAN_eV": -0.14}], "in_r²SCAN": {"bader_charge_without_and_with_the_hole_e": [0.51, 0.06], "range_of_the_like_atoms'_initial-state_shifts_from_this_one_eV": [-0.06, 0.08], "correction_for_the_hole's_images_already_included_eV": 0.0}}, {"line": "O 1s", "atom": "O5", "which_is": "surface O bonded to 3 Mo, and to Si of the species", "atoms_like_it_with_itself": 2, "bond_lengths_ang": {"Mo": [2.18, 2.2, 2.34], "species Si": [1.65]}, "height_over_the_clean_face's_outermost_heavy_atom_ang": 0.3, "binding_energy_eV": {"r²SCAN": 531.74, "RPBE": 531.7, "PBEsol": 531.9}, "in_r²SCAN": {"bader_charge_without_and_with_the_hole_e": [-1.45, -0.92], "range_of_the_like_atoms'_initial-state_shifts_from_this_one_eV": [0.0, 0.15], "correction_for_the_hole's_images_already_included_eV": -0.02}}, {"line": "Mo 3d5/2", "atom": "Mo6", "which_is": "surface Mo bonded to 2 O and 10 Mo, and to Cl of the species", "atoms_like_it_with_itself": 2, "bond_lengths_ang": {"O": [2.04, 2.06], "Mo": "2.69 to 3.16", "species Cl": [2.61]}, "height_over_the_clean_face's_outermost_heavy_atom_ang": -1.1, "binding_energy_eV": {"r²SCAN": 228.31, "RPBE": 228.27, "PBEsol": 228.27}, "shifts": [{"from": "the substrate's own line", "eV": {"r²SCAN": 0.41, "RPBE": 0.37, "PBEsol": 0.37}, "initial-state_part_in_r²SCAN_eV": 0.53, "final-state_part_in_r²SCAN_eV": -0.12}], "in_r²SCAN": {"bader_charge_without_and_with_the_hole_e": [0.74, 0.27], "correction_for_the_hole's_images_already_included_eV": 0.0}}], "agreement_of_the_functionals": {"shifts_whose_sign_they_agree_on": 5, "shifts_whose_sign_they_disagree_on": 0, "their_mean_span": "0.11 eV, or 10% of the shifts' mean size"}, "clean_face's_top_atoms'_binding_energies_in_r²SCAN_eV": ["O bonded to 3 Mo, 0.0 Å deep: 530.12", "Mo bonded to 2 O and 10 Mo, 1.1 Å deep: 228.29", "Mo bonded to O and 10 Mo, 1.2 Å deep: 228.05", "Mo bonded to 14 Mo, 3.4 Å deep: 228.01"], "structure": {"about": "In Å, with z along the outward normal. The atoms with lines are numbered, and the rest of the species and the slab's nearest atoms follow.", "cell_ang": [[10.891, 0.0, 0.0], [-3.63, 10.268, 0.0], [0.0, 0.0, 21.0]], "atoms": ["Si1 0.00 0.00 0.00", "Cl2 -3.21 3.03 -1.10", "Cl3 -2.00 -0.10 0.38", "Mo4 3.37 2.20 -3.07", "O5 0.22 0.39 -1.59", "Mo6 -4.66 2.09 -3.05", "Cl 2.66 -2.42 1.02", "Si 0.95 -2.14 -0.03", "Cl -0.38 -3.61 0.45", "Cl 3.18 0.44 -1.09", "Cl 0.81 1.40 1.22", "O 1.25 -2.21 -1.65", "O 4.82 3.05 -1.93", "O -5.02 0.40 -1.92", "Mo 1.68 -0.45 -2.97", "Mo -1.13 -0.34 -3.17", "Mo 0.78 2.08 -3.11", "Mo 4.37 -0.43 -3.06", "Mo -1.98 2.13 -3.05", "Mo -2.98 4.77 -3.05", "Mo 2.50 4.72 -3.11", "Mo -5.57 0.82 -5.25", "Mo 4.43 3.40 -5.26", "Mo -5.58 4.64 -3.07", "Mo 2.61 0.83 -5.29", "Mo -3.74 3.41 -5.27", "Mo -3.68 -0.49 -3.08", "O -0.49 3.04 -1.93", "Mo 1.70 3.40 -5.32", "Mo -2.85 0.84 -5.31", "O 2.18 -4.66 -1.92", "Mo -3.88 7.30 -3.16", "Mo 2.63 -3.05 -3.05"]}, "run_times": ["the ground state of a slab in VASP, in PBEsol and then RPBE and then r²SCAN (80 atoms): 3,244 s on 16 vCPUs (AMD EPYC).", "a core hole of a slab in VASP, in PBEsol and then RPBE and then r²SCAN, 6 runs (80 atoms): 3,168 to 4,258 s each on 16 vCPUs (AMD EPYC, Intel Xeon)."]}